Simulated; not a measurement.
{"formula": "Sc5Ni4Pd", "space_group": "P4/mmm", "property": "plasma frequency and Fermi velocity", "method": {"name": "r²SCAN", "program": "The DFT code and BoltzTraP2 26.3.1", "known_error": "In our tests on 28 metals, its plasma frequencies missed the measured ones by 13% in the median and were mostly too high, most of all in the magnets Fe and FeSn, at 1.7 and 2.6 times the measured."}, "notes": ["BoltzTraP2 interpolated the bands from 5766 irreducible k-points. The sums over the Fermi surface are at 300 K, without spin–orbit coupling. The plasma frequency is Drude's, unscreened. All electrons are taken to have one mean free path λ, which isn't calculated. Correlations that make electrons heavier are left out."], "structure": {"cell": {"a": 3.168, "c": 15.981}, "sites": [["Sc", "1a", 0, 0, 0], ["Sc", "2g", 0, 0, 0.1957], ["Sc", "2g", 0, 0, 0.3913], ["Ni", "2h", 0.5, 0.5, 0.0975], ["Ni", "2h", 0.5, 0.5, 0.2941], ["Pd", "1d", 0.5, 0.5, 0.5]], "relaxed_in": "r²SCAN", "starting_structure": "a calculated one from the Alexandria database"}, "values": {"plasma_frequency_eV": 5.9, "rms_fermi_velocity_1e5_m_per_s": 5.77, "resistivity_times_mean_free_path_1e-16_ohm_m2": 8.37, "lowest_plasma_frequency_eV": 5.49, "highest_plasma_frequency_eV": 6.09, "resistivity_times_mean_free_path_along_best_axis_1e-16_ohm_m2": 7.87, "resistivity_times_mean_free_path_along_worst_axis_1e-16_ohm_m2": 9.58}, "ground_state": {"method": "r²SCAN", "program": "dft", "energy_above_hull_meV_per_atom": 2, "magnetic_order": "none"}, "notes_on_the_results": {"notes": ["The plasma frequency is 6.09 eV in the ab plane and 5.49 along c, with a root mean square of 5.90. On their own k-mesh, these sums have 0.64 states per eV and atom at the Fermi level.", "The resistivity times λ is 7.87 × 10⁻¹⁶ Ω m² in the ab plane and 9.58 along c, with a harmonic mean of 8.37."]}, "run_times": {"this_property": ["r²SCAN single point with band energies (10 atoms, 288 k-points, bands at 63 k-points): 20 s on 4 vCPUs (AMD EPYC).", "r²SCAN single point with band energies, 16 runs (10 atoms, 288 k-points): from 10 s (bands at 144 k-points) to 27 s (bands at 961 k-points) on 16 vCPUs (AMD EPYC), summing to 5.5 min.", "BoltzTraP2, band interpolation and Boltzmann transport, 5 runs (10 atoms): from 10 s (9 bands, 63 irreducible k-points) to 38 s (10 bands, 2,079 irreducible k-points) on 4 vCPUs (Intel Xeon), summing to 86 s.", "BoltzTraP2, band interpolation and Boltzmann transport (10 atoms, 10 bands, 5,766 irreducible k-points): 4.0 min on 32 vCPUs (AMD EPYC).", "Together these used 3.7 vCPU-hours."]}}